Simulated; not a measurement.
{"subject": "ZnO with Se on 6.25% of the O sites (2.6×10²¹ cm⁻³)", "series": ["Dopants on 6.25% of the O sites of ZnO (2.6×10²¹ cm⁻³)", "Se on O in ZnO"], "host": {"name": "ZnO", "space_group": "P6_3mc", "conventional_vectors_ang": {"a": [3.235, 0.0, 0.0], "b": [-1.618, 2.802, 0.0], "c": [0.0, 0.0, 5.212]}, "about": "Its lattice was relaxed beforehand in our DFT code, with r²SCAN.", "conduction_edge_at": "Γ", "valence_edge_at": "Γ"}, "cell": {"about": "One neutral dopant in a periodic cell with the undoped lattice, so the dopants form an ordered array, all of them substitutional, with no pairs, clusters or compensating defects. It doesn't show whether so much can be dissolved, or how much of it would be active in a real sample. In particular, one neutral dopant can't form a negative DX centre by taking another's electron.", "formula": "Zn16O15Se", "nearest_dopants_apart_ang": 6.5, "vectors_ang": [[6.471, 0.0, 0.0], [3.235, 5.604, 0.0], [0.0, 0.0, 10.423]]}, "structure": {"method": "r²SCAN in VASP 6.6.1 (our patched build), on a k-mesh of 4×4×4, shifted off Γ, with our own optimiser. PBEsol first relaxed 6 starts with no symmetry in a cell of 72 atoms: the dopant on its site, with its neighbours moved out or in, with a bond broken in either of two ways, and shaken. r²SCAN then relaxed the lowest few there, each with the symmetry that it nearly had, and the best once more with no symmetry and a bond stretched. The lowest, and up to three others that might be lower at this concentration, were then relaxed in this cell. A form with less symmetry is taken only if it's lower by about 0.03 eV. In r²SCAN, a dopant whose valence differs from the replaced atom's began with a moment, and unless one is given lost it, or was lower without it. A hybrid's own relaxation, which wasn't run, might trap a carrier that this leaves free.", "site": "O site, beside 4 Zn", "point_group": "3m", "keeps_the_site's_symmetry": true, "dopant's_move_ang": 0.15, "bonds_ang": ["Zn 2.267", "Zn 2.267", "Zn 2.267", "Zn 2.324"], "the_replaced_atom's_bonds_ang": ["Zn 1.971", "Zn 1.971", "Zn 1.971", "Zn 1.978"], "atoms_near_the_dopant_ang": ["Se 0.000 0.000 0.000", "Zn -1.786 -1.031 0.943", "Zn 0.000 2.062 0.943", "Zn 1.786 -1.031 0.943", "Zn 0.000 0.000 -2.324", "O -1.678 -0.969 -2.580", "O 0.000 1.938 -2.580", "O 1.678 -0.969 -2.580"]}, "lattice_strain": {"method": "r²SCAN in VASP 6.6.1 (our patched build): the doped cell's stress, less the undoped cell's and corrected for the plane waves' cutoff and the forces left on its atoms, over the host's stiffness. This is the strain that would free the cell, to first order, averaged over the dopant's orientations. It includes the free carriers' own effect. The bands below are at the undoped lattice, and the gap's further change is the undoped host's under this strain, in r²SCAN.", "known_error": "Against measured lattices, for 17 dopants in Si, Ge, diamond, GaAs, GaSb and two oxides, the median error in the strain over the dopants' density was 0.25 Å³, or 9%, with every sign right, which passed our check. In those oxides, Nb's in SrTiO₃ was 1% too large, and Sn's in In₂O₃ 37% too small. It has no layered host.", "mean_linear_strain_percent": 1.424, "by_axis_percent": {"across c": 1.309, "along c": 1.655}, "linear_strain_over_the_dopants'_density_ang3": 5.38, "gap's_further_change_eV": -0.068}, "bands": {"method": "Each method is a self-consistent run in VASP 6.6.1 (our patched build) on the structure above, with a Gaussian smearing of 0.08 eV and no spin–orbit coupling. Our own script unfolds its orbitals by projecting them on the host's Bloch states. A doped cell's band edge is where most of the weight of the host's edge state has gone, so the dopant's own states may lie in the gap beyond it. Where the dopant splits degenerate states, an edge or valley is the mean of those that fold onto one k-point of the cell. Changes are from the same cell with no dopant, and an edge's own shift is against the mean potential at the cores of the host's atoms beyond the dopant's neighbours. A share on an atom is that of the weight within all the atoms' spheres. Carriers count as free where over half of their orbital (or 35%, if that gives a whole number of them) lies on the host's few states nearest the edge, or nearly all on its nearest dozen, and the edge itself holds some. Two filled orbitals that share one such state evenly count as one. The plane waves reach 430 eV, with the PAW files O_GW, Se_GW and Zn_GW. The array folds host states near the conduction edge onto each other, and the dopant's self-consistent potential mixes them. The scattering potential is the root-mean-square matrix element between those that first become nearly level, about 1.05 eV from the edge and 0.60 Å⁻¹ apart, times the cell's volume. Where a second band is nearly level at the same wavevector, the mean includes the element with it too, which may be zero by symmetry. In the Born approximation the rate of scattering between them goes as its square. It isn't a mobility, and says nothing of scattering between other states. It's left out where the dopant mixes them strongly with further levels. Levels are from the doped cell's valence edge, and their ranges are over the k-points that were run. The dopant's own are the states with over a quarter of their weight on it, within the energies that were looked at. For these levels, an edge that isn't well defined is taken as the undoped cell's, aligned by the potential at the cores, or, in a cell with no free carriers or partly filled band, as its lowest empty level, if that is higher.", "known_error": "For 11 isovalent dopants in tetrahedral hosts and In₂O₃, HSE06's change of gap, with the lattice free, always had the measured sign, and a median error of 0.02 eV, or 18% (15 to 34% in the meta-GGAs). It missed our check on the differences between one host's dopants. In our tests on F in ZnO and Al in Si, a cutoff of 620 eV with finer grids moved the meta-GGAs' change of gap, Fermi level and mass by at most 1%. For Al in 54 atoms of Si, a finer k-mesh moved HSE06's by 3%, 1% and under 1%. The array's shape matters. For 147 dopants in two shapes of cell, scaled to one concentration, r²SCAN's change of gap differed by a median of 0.012 eV (28% of it), and for one in ten by over 0.04 eV, or more than its own size.", "HSE06, a screened hybrid": {"k_mesh": "3×3×3, through Γ", "spin": "It was run without spin.", "outcome": "It gives no free carriers.", "undoped_gap_eV": 2.514, "conduction_edge": {"shift_eV": 0.155, "weight_kept_percent": 92, "on_the_dopant_percent": 2.6}, "valence_edge": {"note": "It isn't well defined, since the dopant spreads its weight over levels that lie well apart.", "split_between": [{"shift_eV": -0.089, "weight_percent": 58}, {"shift_eV": 0.965, "weight_percent": 23}]}, "gap_between_the_cell's_filled_and_empty_bands_at_the_k_points_run_eV": 1.705, "conduction_band_at_the_level_that_one_electron_for_each_dopant_would_reach": {"slope_over_the_undoped_band's": 1.02, "with_only_the_seven_nearest_put_down_to_the_array": 1.0, "with_the_array's_own_slowing": 0.98, "weight_kept_percent": 89, "on_the_dopant_percent": 3.0, "mostly_in_its_shell": "p", "on_the_replaced_atom_when_undoped_percent": 3.6}, "scattering_potential_for_electrons_eV_ang3": 52.0, "impurity_bands_in_the_gap": [{"range_at_its_few_k_points_eV": [0.16, 0.96], "on_the_dopant_percent": 34, "on_its_neighbours_percent": 21, "can_hold_electrons": 2}, {"mean_eV": 0.65, "range_eV": [0.23, 0.96], "filled_percent": 100, "on_the_dopant_percent": 37, "on_its_neighbours_percent": 22, "can_hold_electrons": 2}], "dopant's_own_levels": [{"shell": "p", "lies": "in the gap", "mean_eV": 0.07, "range_eV": [-0.22, 0.3], "filled_percent": 100, "on_the_dopant_percent": 33}, {"shell": "p", "lies": "in the gap", "mean_eV": 0.78, "range_eV": [0.71, 0.96], "filled_percent": 100, "on_the_dopant_percent": 38}], "energies_looked_at_eV": [-1.3, 6.2], "notes": ["Its k-mesh is too coarse to give a wide band's mean level or filling, and may part one such band into several entries."]}, "r²SCAN, a meta-GGA": {"k_mesh": "6×6×6, shifted off Γ", "spin": "It was run without spin.", "outcome": "It gives no free carriers.", "undoped_gap_eV": 1.232, "conduction_edge": {"shift_eV": 0.179, "weight_kept_percent": 92, "on_the_dopant_percent": 2.4}, "valence_edge": {"note": "It isn't well defined, since the dopant spreads its weight over levels that lie well apart.", "split_between": [{"shift_eV": -0.095, "weight_percent": 53}, {"shift_eV": 0.662, "weight_percent": 30}]}, "gap_between_the_cell's_filled_and_empty_bands_at_the_k_points_run_eV": 0.749, "conduction_band_at_the_level_that_one_electron_for_each_dopant_would_reach": {"slope_over_the_undoped_band's": 1.02, "with_only_the_seven_nearest_put_down_to_the_array": 1.0, "with_the_array's_own_slowing": 0.98, "weight_kept_percent": 89, "on_the_dopant_percent": 3.0, "mostly_in_its_shell": "p", "on_the_replaced_atom_when_undoped_percent": 3.7}, "scattering_potential_for_electrons_eV_ang3": 46.0, "impurity_bands_in_the_gap": [{"mean_eV": 0.09, "range_eV": [-0.1, 0.66], "filled_percent": 100, "on_the_dopant_percent": 26, "on_its_neighbours_percent": 22, "can_hold_electrons": 2}, {"mean_eV": 0.35, "range_eV": [-0.04, 0.66], "filled_percent": 100, "on_the_dopant_percent": 31, "on_its_neighbours_percent": 25, "can_hold_electrons": 2}], "dopant's_own_levels": [{"shell": "p", "lies": "in the gap", "mean_eV": 0.26, "range_eV": [-0.1, 0.66], "filled_percent": 100, "on_the_dopant_percent": 30}], "energies_looked_at_eV": [-1.2, 4.9]}, "TASK, a meta-GGA made for band gaps": {"k_mesh": "6×6×6, shifted off Γ", "spin": "It was run without spin.", "outcome": "It gives no free carriers.", "undoped_gap_eV": 2.068, "conduction_edge": {"shift_eV": 0.148, "weight_kept_percent": 91, "on_the_dopant_percent": 2.4}, "valence_edge": {"note": "It isn't well defined, since the dopant spreads its weight over levels that lie well apart.", "split_between": [{"shift_eV": -0.091, "weight_percent": 51}, {"shift_eV": 0.641, "weight_percent": 32}]}, "gap_between_the_cell's_filled_and_empty_bands_at_the_k_points_run_eV": 1.575, "conduction_band_at_the_level_that_one_electron_for_each_dopant_would_reach": {"slope_over_the_undoped_band's": 1.02, "with_only_the_seven_nearest_put_down_to_the_array": 1.0, "with_the_array's_own_slowing": 0.97, "weight_kept_percent": 88, "on_the_dopant_percent": 2.8, "mostly_in_its_shell": "p", "on_the_replaced_atom_when_undoped_percent": 3.6}, "scattering_potential_for_electrons_eV_ang3": 57.0, "impurity_bands_in_the_gap": [{"mean_eV": 0.06, "range_eV": [-0.13, 0.64], "filled_percent": 100, "on_the_dopant_percent": 25, "on_its_neighbours_percent": 22, "can_hold_electrons": 2}, {"mean_eV": 0.32, "range_eV": [-0.07, 0.64], "filled_percent": 100, "on_the_dopant_percent": 30, "on_its_neighbours_percent": 26, "can_hold_electrons": 2}], "dopant's_own_levels": [{"shell": "p", "lies": "in the gap", "mean_eV": 0.24, "range_eV": [-0.13, 0.64], "filled_percent": 100, "on_the_dopant_percent": 29}], "energies_looked_at_eV": [-1.2, 5.7]}, "LAK, a meta-GGA made for gaps and bonding": {"k_mesh": "6×6×6, shifted off Γ", "spin": "It was run without spin.", "outcome": "It gives no free carriers.", "undoped_gap_eV": 1.464, "conduction_edge": {"shift_eV": 0.195, "weight_kept_percent": 91, "on_the_dopant_percent": 2.3}, "valence_edge": {"note": "It isn't well defined, since the dopant spreads its weight over levels that lie well apart.", "split_between": [{"shift_eV": -0.095, "weight_percent": 52}, {"shift_eV": 0.637, "weight_percent": 31}]}, "gap_between_the_cell's_filled_and_empty_bands_at_the_k_points_run_eV": 1.022, "conduction_band_at_the_level_that_one_electron_for_each_dopant_would_reach": {"slope_over_the_undoped_band's": 1.02, "with_only_the_seven_nearest_put_down_to_the_array": 1.0, "with_the_array's_own_slowing": 0.98, "weight_kept_percent": 89, "on_the_dopant_percent": 2.9, "mostly_in_its_shell": "p", "on_the_replaced_atom_when_undoped_percent": 3.5}, "scattering_potential_for_electrons_eV_ang3": 50.0, "impurity_bands_in_the_gap": [{"mean_eV": 0.07, "range_eV": [-0.11, 0.64], "filled_percent": 100, "on_the_dopant_percent": 26, "on_its_neighbours_percent": 22, "can_hold_electrons": 2}, {"mean_eV": 0.33, "range_eV": [-0.06, 0.64], "filled_percent": 100, "on_the_dopant_percent": 30, "on_its_neighbours_percent": 26, "can_hold_electrons": 2}], "dopant's_own_levels": [{"shell": "p", "lies": "in the gap", "mean_eV": 0.24, "range_eV": [-0.11, 0.64], "filled_percent": 100, "on_the_dopant_percent": 29}], "energies_looked_at_eV": [-1.2, 5.2]}, "agreement": "The methods agree on the number of free carriers."}, "run_times": ["PBEsol relaxation of a doped cell in VASP, 6 runs (72 atoms): 511 to 974 s each on 8 vCPUs (AMD EPYC).", "r²SCAN relaxation of a doped cell in VASP, 2 runs (72 atoms): 1,006 to 2,746 s each on 32 vCPUs (AMD EPYC).", "r²SCAN relaxation of a doped cell in VASP (32 atoms): 961 s on 16 vCPUs (Intel Xeon).", "r²SCAN stress of the doped cell in VASP (32 atoms): 832 s on 16 vCPUs (AMD EPYC).", "r²SCAN stress of the undoped cell in VASP (32 atoms): 1,227 s on 16 vCPUs (AMD EPYC).", "r²SCAN bands of the doped cell in VASP (32 atoms): 546 s on 16 vCPUs (Intel Xeon).", "r²SCAN bands of the undoped cell in VASP (32 atoms): 494 s on 16 vCPUs (AMD EPYC).", "TASK bands of the doped cell in VASP (32 atoms): 834 s on 16 vCPUs (Intel Xeon).", "TASK bands of the undoped cell in VASP (32 atoms): 482 s on 16 vCPUs (AMD EPYC).", "LAK bands of the doped cell in VASP (32 atoms): 412 s on 16 vCPUs (Intel Xeon).", "LAK bands of the undoped cell in VASP (32 atoms): 256 s on 16 vCPUs (AMD EPYC).", "HSE06 bands of the doped cell in VASP (32 atoms): 1,771 s on 32 vCPUs (AMD EPYC).", "HSE06 bands of the undoped cell in VASP (32 atoms): 2,194 s on 32 vCPUs (Intel Xeon)."]}